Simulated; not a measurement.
{"material": "amorphous SiO₂/largely crystalline HfO₂ with an oxide layer of 50% Ba and 50% W", "family": "dipole layers between amorphous silica and largely crystalline hafnia", "design": {"dopant": "Ba", "codopant": "W", "share": 50}, "added_cations_1e14_per_cm2": {"Ba": 3.63, "W": 3.63}, "method": "Learned potentials made this structure. NEP89 quenched the two films, and PET-MAD relaxed them, and then, with every mass set to 25 u, melted the middle of the stack at 5000 K, held it at 3200 K for 4.5 ps, cooled it to 1400 K in 9 ps and then to 100 K, and relaxed it. r²SCAN at 500 eV (PAW, Γ point, dipole correction) then relaxed it for up to 12 steps, towards 0.12 eV/Å. Atoms tagged 0 stayed where the potentials put them, and those tagged 2 moved as one body. The undoped stacks' and crystalline oxides' values were calculated beforehand in the DFT code, with the same PAW files. A threshold shift is the vacuum step of a blank, which is the same stack with a layer of HfO₂, less this stack's.", "check_against_measurements": "This method missed its check: for six elements, differences between mean shifts were 0.32 V off, where 0.25 was allowed and predicting no change gives 0.44. That supports a large change's direction, and not its size. The other quantities are unchecked. No measured shift was compared for Ba. No measured shift was compared for W.", "limits": "There is no silicon channel, gate metal or fixed charge, and the layer was put at the interface by hand. The potentials have no explicit long-range electrostatics. PET-MAD's energies favour large dipoles more than r²SCAN's do, so it probably exaggerates differences between layers. The slab's free faces can set its gap. The melt's height is fixed by an assumed volume for each oxide, which the added thickness mostly repeats.", "note": "This is one small glass. Its step scatters from glass to glass by 0.6 to 1.2 V, depending on the layer, so only the mean of many is a prediction. A state's shares are as the DFT code divides it among the atoms, and another division would give other shares.", "zero_of_the_shifts": "The blank only adds HfO₂ to HfO₂, which should shift nothing, yet its vacuum step lies 0.26 ± 0.05 V from that of the stack with no layer, for an unknown cause. So the zero of these shifts is unsure by about that much, and those from the blank were mostly more negative than the measured ones.", "threshold_shift_of_all_cells_V": {"mean": -0.804, "standard_error": 0.086, "cells": 128, "mean_from_the_stack_with_no_layer": -0.54}, "r2SCAN": {"vacuum_step_hafnia_less_silica_eV": -0.117, "slab_gap_eV": 2.319, "highest_filled_state_shares": {"Si": 0.0, "O": 0.94, "Hf": 0.04, "W": 0.0, "Ba": 0.02}, "lowest_empty_state_shares": {"Si": 0.01, "O": 0.4, "Hf": 0.0, "W": 0.58, "Ba": 0.01}, "threshold_shift_V": -1.975, "largest_force_left_eV_per_angstrom": 0.096, "dopants": {"Ba": {"effective_coordination_number": 6.2, "oxygen_bond_angstrom": 2.732, "share_of_its_oxygens_on_Si": 0.38, "share_of_its_oxygens_on_Hf": 0.54}, "W": {"effective_coordination_number": 4.24, "oxygen_bond_angstrom": 1.81, "share_of_its_oxygens_on_Si": 0.18, "share_of_its_oxygens_on_Hf": 0.53}}, "Si_O_Si_bridges": 44, "oxygens_on_one_Si": 8, "O_O_bonds": 0}, "structure_from_the_learned_potentials": {"cell_angstrom": [10.5, 10.5, 30.0], "elements": "Si O Si Si Si O O O O Si O O Si O O O O O Si O O Si O O Si Si O Si O Si O O O O Si O O Si O Si O O O Si Si O Si Si Si O Si O O O Si O O O O O O O O Si O O O O O Si O O O Hf Hf Hf Hf Hf Hf O Hf O Hf O O O O O Hf Hf O O O O Hf O O O Hf O O O O O Hf O O O O Hf Hf Hf Hf O O O O O O O O Hf O Hf O O O Hf O O O O Hf O O O O Hf O Hf O O Hf O O O O O O O W W O O O O W O O O Ba O O Ba Ba W O Ba", "tags": "111101100011101111100011001001100010010001111001001111000110010000110111121221211111212122211222211112121211212212112211112112211122112222221222111111111111111111111111", "positions_angstrom": [[1.177, 8.699, 13.581], [9.405, 1.139, 12.582], [7.56, 5.784, 13.89], [2.179, 7.02, 9.535], [8.864, 7.868, 6.471], [1.056, 4.308, 12.137], [1.193, 5.784, 9.853], [5.533, 2.681, 6.808], [7.373, 4.471, 6.168], [2.384, 2.802, 9.024], [3.44, 6.823, 15.53], [9.439, 4.361, 10.415], [5.111, 4.873, 11.998], [10.433, 10.126, 8.699], [4.95, 8.822, 12.035], [8.842, 1.279, 9.927], [9.119, 7.655, 10.624], [3.126, 1.7, 9.876], [7.906, 7.443, 9.515], [9.747, 3.645, 5.519], [7.304, 3.575, 8.612], [9.928, 2.061, 5.899], [6.45, 5.394, 12.736], [2.422, 9.51, 12.721], [4.35, 5.27, 8.928], [6.373, 3.944, 7.319], [3.548, 9.788, 10.122], [0.784, 9.171, 7.687], [3.167, 4.187, 8.809], [0.568, 4.504, 10.658], [8.937, 6.261, 13.087], [6.188, 0.344, 5.789], [8.029, 0.079, 7.635], [1.421, 7.861, 8.372], [9.015, 7.666, 12.27], [2.064, 2.247, 7.56], [4.922, 0.519, 8.142], [5.669, 1.932, 12.168], [10.311, 8.581, 6.55], [8.949, 4.845, 6.301], [3.718, 6.763, 9.007], [1.539, 4.783, 15.005], [10.253, 8.602, 12.794], [8.474, 4.599, 9.15], [4.32, 0.628, 9.649], [1.906, 10.106, 7.004], [2.13, 1.106, 6.427], [8.286, 1.155, 11.459], [5.07, 1.144, 6.642], [5.334, 5.141, 7.659], [6.527, 8.955, 11.556], [7.498, 8.191, 12.599], [5.311, 1.106, 10.795], [7.571, 5.882, 9.527], [7.746, 10.481, 6.029], [3.649, 1.097, 5.844], [9.071, 6.394, 5.796], [5.064, 5.122, 10.401], [4.795, 3.302, 12.195], [9.815, 1.931, 7.528], [0.899, 1.515, 5.428], [7.32, 10.346, 11.493], [9.45, 4.824, 7.858], [9.256, 0.728, 8.467], [8.181, 7.773, 7.956], [7.981, 8.925, 5.589], [7.615, 5.72, 18.732], [7.24, 2.355, 11.911], [8.751, 1.072, 5.312], [3.405, 8.921, 11.484], [6.627, 8.283, 10.071], [1.038, 3.13, 9.825], [10.127, 4.256, 16.337], [7.117, 8.92, 24.259], [8.237, 4.855, 16.864], [8.867, 6.336, 23.16], [5.364, 1.085, 23.158], [0.206, 10.167, 16.863], [5.364, 6.334, 23.161], [7.039, 1.007, 19.087], [7.122, 4.987, 20.538], [1.678, 7.138, 13.607], [8.937, 7.314, 18.903], [0.359, 3.064, 19.476], [1.863, 10.215, 24.629], [8.628, 3.612, 20.587], [0.12, 4.928, 22.681], [1.86, 5.518, 20.927], [0.116, 8.923, 24.26], [1.864, 6.335, 23.164], [0.112, 10.177, 22.676], [1.518, 0.919, 20.959], [2.093, 3.038, 17.268], [3.613, 10.172, 22.674], [0.116, 3.671, 24.262], [7.116, 2.198, 22.87], [1.863, 2.521, 24.685], [3.695, 0.253, 19.384], [10.498, 4.791, 20.503], [5.444, 6.023, 21.114], [8.204, 3.039, 17.675], [8.867, 7.772, 24.687], [8.883, 0.855, 21.047], [5.364, 10.213, 24.63], [7.115, 10.081, 20.574], [0.116, 7.453, 22.87], [10.316, 0.624, 18.799], [3.293, 2.94, 19.784], [8.863, 10.214, 24.634], [3.65, 9.089, 20.608], [8.866, 1.085, 23.159], [3.616, 8.921, 24.258], [0.057, 9.931, 20.566], [1.865, 7.775, 24.688], [5.569, 1.014, 21.152], [8.785, 8.848, 20.3], [7.117, 10.171, 22.674], [3.614, 7.447, 22.872], [7.864, 4.501, 14.83], [8.804, 9.602, 15.78], [10.358, 8.624, 18.046], [5.084, 1.871, 19.481], [0.115, 2.205, 22.867], [1.908, 1.637, 19.14], [5.658, 3.79, 19.829], [7.116, 7.448, 22.871], [8.862, 4.963, 24.631], [3.781, 5.207, 20.324], [8.753, 6.865, 16.758], [5.616, 8.861, 20.591], [5.365, 2.521, 24.684], [3.612, 4.92, 22.678], [8.896, 2.112, 19.291], [3.616, 7.207, 19.786], [7.113, 4.922, 22.676], [3.614, 2.198, 22.87], [5.363, 4.962, 24.634], [3.614, 3.67, 24.261], [8.867, 2.522, 24.687], [1.862, 1.087, 23.156], [1.608, 8.765, 20.433], [5.366, 7.772, 24.685], [7.116, 3.669, 24.259], [1.865, 4.964, 24.641], [7.049, 6.991, 14.895], [4.831, 2.316, 17.282], [10.253, 1.62, 16.133], [2.489, 7.692, 10.994], [5.47, 1.177, 13.553], [8.885, 6.186, 20.989], [2.773, 5.823, 14.28], [4.518, 4.063, 16.902], [1.974, 0.314, 17.381], [6.106, 4.767, 16.787], [3.96, 4.248, 15.222], [10.429, 5.945, 18.89], [0.925, 3.036, 15.944], [7.319, 8.509, 17.966], [1.844, 2.252, 14.6], [6.084, 9.352, 15.74], [3.806, 0.241, 15.416], [1.139, 9.39, 15.034], [3.693, 5.08, 18.143], [1.297, 1.753, 12.174], [7.832, 1.618, 14.814], [7.517, 8.388, 16.177], [3.883, 5.632, 12.802], [1.951, 7.149, 17.923]]}, "structure_after_r2SCAN": {"cell_angstrom": [10.5, 10.5, 30.0], "elements": "Si O Si Si Si O O O O Si O O Si O O O O O Si O O Si O O Si Si O Si O Si O O O O Si O O Si O Si O O O Si Si O Si Si Si O Si O O O Si O O O O O O O O Si O O O O O Si O O O Hf Hf Hf Hf Hf Hf O Hf O Hf O O O O O Hf Hf O O O O Hf O O O Hf O O O O O Hf O O O O Hf Hf Hf Hf O O O O O O O O Hf O Hf O O O Hf O O O O Hf O O O O Hf O Hf O O Hf O O O O O O O W W O O O O W O O O Ba O O Ba Ba W O Ba", "tags": "111101100011101111100011001001100010010001111001001111000110010000110111121221211111212122211222211112121211212212112211112112211122112222221222111111111111111111111111", "positions_angstrom": [[1.305, 8.412, 13.425], [9.279, 0.873, 12.565], [7.652, 5.692, 13.704], [2.167, 6.988, 9.52], [8.864, 7.868, 6.471], [1.093, 4.176, 12.142], [1.183, 5.762, 9.878], [5.533, 2.681, 6.808], [7.373, 4.471, 6.168], [2.384, 2.802, 9.024], [3.625, 6.803, 15.245], [9.456, 4.314, 10.427], [5.192, 4.825, 11.916], [10.433, 10.126, 8.699], [5.01, 8.769, 12.022], [8.939, 1.323, 9.925], [9.134, 7.702, 10.535], [3.066, 1.63, 9.834], [7.904, 7.396, 9.492], [9.747, 3.645, 5.519], [7.304, 3.575, 8.612], [9.928, 2.061, 5.899], [6.567, 5.395, 12.519], [2.523, 9.368, 12.697], [4.35, 5.27, 8.928], [6.373, 3.944, 7.319], [3.603, 9.728, 10.088], [0.784, 9.171, 7.687], [3.167, 4.187, 8.809], [0.584, 4.46, 10.687], [8.997, 6.283, 12.932], [6.188, 0.344, 5.789], [8.029, 0.079, 7.635], [1.421, 7.861, 8.372], [9.082, 7.708, 12.177], [2.064, 2.247, 7.56], [4.922, 0.519, 8.142], [5.715, 1.899, 12.168], [10.311, 8.581, 6.55], [8.949, 4.845, 6.301], [3.718, 6.763, 9.007], [1.852, 4.705, 15.245], [10.399, 8.55, 12.634], [8.501, 4.558, 9.16], [4.31, 0.61, 9.644], [1.906, 10.106, 7.004], [2.13, 1.106, 6.427], [8.24, 1.068, 11.388], [5.07, 1.144, 6.642], [5.334, 5.141, 7.659], [6.564, 8.919, 11.481], [7.629, 8.36, 12.565], [5.232, 1.125, 10.81], [7.612, 5.839, 9.528], [7.746, 10.481, 6.029], [3.649, 1.097, 5.844], [9.071, 6.394, 5.796], [5.129, 5.031, 10.321], [4.886, 3.278, 12.217], [9.815, 1.931, 7.528], [0.899, 1.515, 5.428], [7.258, 10.308, 11.104], [9.45, 4.824, 7.858], [9.256, 0.728, 8.467], [8.181, 7.773, 7.956], [7.981, 8.925, 5.589], [7.724, 5.305, 18.355], [7.26, 2.302, 11.802], [8.751, 1.072, 5.312], [3.483, 8.844, 11.437], [6.574, 8.11, 10.073], [1.028, 3.119, 9.792], [10.187, 3.735, 15.617], [7.362, 8.32, 23.805], [8.495, 4.477, 16.555], [9.112, 5.736, 22.706], [5.609, 0.484, 22.704], [0.426, 9.673, 16.648], [5.609, 5.733, 22.707], [7.3, 0.46, 18.58], [7.333, 4.398, 20.103], [1.691, 6.838, 13.422], [9.128, 6.793, 18.653], [0.605, 2.508, 19.081], [2.108, 9.615, 24.175], [8.877, 3.066, 20.193], [0.364, 4.327, 22.227], [2.074, 4.964, 20.394], [0.361, 8.322, 23.806], [2.109, 5.734, 22.711], [0.357, 9.576, 22.222], [1.788, 0.327, 20.525], [2.309, 2.591, 16.911], [3.858, 9.571, 22.22], [0.361, 3.07, 23.808], [7.361, 1.597, 22.416], [2.108, 1.92, 24.231], [3.991, -0.305, 18.956], [10.718, 4.217, 20.055], [5.683, 5.421, 20.672], [8.512, 2.609, 17.296], [9.112, 7.171, 24.233], [9.093, 0.29, 20.596], [5.609, 9.612, 24.176], [7.352, 9.48, 20.101], [0.361, 6.853, 22.416], [10.526, 0.128, 18.441], [3.587, 2.403, 19.374], [9.108, 9.613, 24.18], [3.905, 8.528, 20.184], [9.111, 0.485, 22.705], [3.861, 8.32, 23.804], [0.318, 9.331, 20.125], [2.11, 7.174, 24.234], [5.865, 0.461, 20.679], [9.043, 8.257, 20.092], [7.362, 9.57, 22.22], [3.859, 6.846, 22.418], [7.971, 4.381, 14.555], [9.008, 9.25, 15.634], [10.605, 8.129, 17.914], [5.368, 1.282, 19.004], [0.36, 1.604, 22.413], [2.175, 1.14, 18.763], [5.96, 3.197, 19.317], [7.361, 6.847, 22.417], [9.107, 4.362, 24.177], [4.02, 4.64, 19.895], [8.893, 6.538, 16.452], [5.857, 8.274, 20.275], [5.61, 1.92, 24.23], [3.856, 4.319, 22.224], [9.115, 1.572, 18.915], [3.887, 6.648, 19.356], [7.358, 4.321, 22.222], [3.859, 1.597, 22.416], [5.608, 4.362, 24.18], [3.859, 3.069, 23.807], [9.112, 1.921, 24.233], [2.107, 0.486, 22.702], [1.869, 8.156, 20.098], [5.61, 7.172, 24.231], [7.36, 3.068, 23.805], [2.11, 4.363, 24.187], [7.073, 6.86, 14.715], [5.0, 1.783, 16.778], [10.6, 1.123, 15.83], [2.499, 7.666, 10.958], [5.599, 1.046, 13.499], [9.138, 5.622, 20.534], [2.908, 5.648, 14.179], [4.748, 3.568, 16.489], [2.212, -0.187, 17.102], [6.378, 4.156, 16.475], [4.21, 4.069, 14.854], [10.461, 5.245, 18.325], [1.104, 2.634, 15.595], [7.561, 8.139, 17.883], [2.001, 2.144, 14.146], [6.32, 9.188, 15.732], [3.982, -0.299, 15.167], [1.317, 8.95, 14.922], [3.956, 4.563, 17.744], [1.113, 1.471, 11.929], [7.905, 1.228, 14.924], [7.688, 8.094, 16.062], [3.966, 5.617, 12.632], [2.108, 6.538, 17.628]]}, "run_times": ["melt and quench of 2 cells with the learned potential PET-MAD, 64 runs (168 atoms): 2,217 to 6,016 s each on 4 vCPUs (AMD EPYC, Intel Xeon).", "r²SCAN relaxation, 128 runs (168 atoms): 144 to 1,282 s each on 16 vCPUs (AMD EPYC, Intel Xeon).", "HSE06 single point, 4 runs (168 atoms): 447 to 1,241 s each on 16 vCPUs (AMD EPYC, Intel Xeon)."]}